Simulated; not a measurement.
{"formula": "LiAl3", "space_group": "Pm-3m", "property": "relaxed structure and formation energy", "method": {"name": "r²SCAN", "program": "dft", "known_error": "On alloys and other crystals with few anions or none in our tests, it missed measured formation enthalpies by 0.05 eV per atom and volumes by 1.5% on average. Its competing phases and elements may have used one too. Put on one zero, their energies agreed within 0.13 meV per atom in nine of ten, but about one magnetic run in fifty ended in another state."}, "notes": ["A learned potential took the relaxation's first steps, and DFT finished it. No distortion of lower symmetry was looked for, except any that an order of spins or orbitals brings, so the crystal may be unstable against one.", "The hull is built from a list of measured and predicted phases of these elements, in the same method. Most of those were relaxed by a learned potential and then loosely by DFT, which in a few left the potential's cell as it was.", "The states at the Fermi level are averaged over about 0.1 eV.", "The formation energy is relative to bcc Li and fcc Al."], "structure": {"cell": {"a": 4}, "sites": [["Li", "1a", 0, 0, 0], ["Al", "3c", 0, 0.5, 0.5]], "relaxed_in": "r²SCAN", "before_relaxation": {"source": "a calculated one from the Materials Project", "space_group": "Pm-3m", "cell": {"a": 3.996}, "sites": [["Li", "1a", 0, 0, 0], ["Al", "3c", 0, 0.5, 0.5]]}}, "values": {"formation_energy_eV_per_atom": -0.084, "energy_above_hull_meV_per_atom": 12, "cohesive_energy_eV_per_atom": 3.17, "band_gap_eV": 0.0, "states_at_fermi_level_per_eV_per_atom": 0.3, "unenhanced_sommerfeld_coefficient_mJ_per_K2_per_mol_of_atoms": 0.71, "density_g_per_cm3": 2.28, "volume_Å3_per_atom": 16.01, "magnetic_order": "none", "dimensions_of_bonding": 3, "is_polar": false, "nearest_neighbours_Å": {"Li–Al": 2.83}, "neighbours": {"Li": "12 Al at 2.83 Å [cuboctahedron]", "Al": "4 Li at 2.83 Å and 8 Al at 2.83 Å [cuboctahedron]"}, "lowest_mixture_of_other_formulas": [{"formula": "LiAl", "space_group": "Fd-3m", "share_of_atoms": 0.5, "formation_energy_eV_per_atom": -0.193, "structure_is_from": "the Materials Project"}, {"formula": "Al", "share_of_atoms": 0.5}], "energy_above_that_mixture_meV_per_atom": 12}, "notes_on_the_results": {"notes": ["Another structure of this formula, one from the Materials Project in space group I4/mmm, lies 18 meV per atom above the crystal.", "The relaxed crystal is itself among the listed phases, one from the Materials Project, and the Materials Project or the COD lists a sample in its space group.", "No moments survive from a start with parallel spins."]}, "run_times": {"relaxation_and_ground_state": ["r²SCAN single point, 3 runs (4 atoms): from 3 s (128 k-points, spin-polarised) to 5 s (500 k-points, spin-polarised, light settings) on 4 vCPUs, summing to 12 s.", "r²SCAN relaxation, 2 runs (4 atoms): 7 s (3,456 k-points, 4 steps) and 8 s (686 k-points, 3 steps) on 4 vCPUs (Intel Xeon).", "r²SCAN single point with band energies (4 atoms, 686 k-points, bands at 140 k-points): 5 s on 4 vCPUs (Intel Xeon Platinum 8488C).", "Together these used 2.1 vCPU-minutes."]}}